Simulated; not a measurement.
{"formula": "CdSb2H4F16", "space_group": "P-1", "property": "refractive index and optical absorption", "method": {"name": "r²SCAN+rVV10 by independent particles, moved to HSE06's gap, without excitons, local fields, phonons or spin–orbit coupling", "program": "dft", "known_error": "In our tests on 54 crystals with direct gaps over 1.2 eV, it missed the refractive index measured below the gap by 3% on average, while Abbe numbers were about a quarter too high, and absorption near the edge was often only half the measured."}, "notes": ["Local fields would lower the index and the absorption most for light polarised perpendicular to its chains. If p, d or f levels of Sb form a band edge, spin–orbit coupling mixes them, which can brighten a weak or forbidden transition, though not one that parity forbids, and can shrink the spread between polarisations.", "The onsets rest on HSE06's gap, which is too narrow in such halides, and leave out excitons, which lower a real edge and so take back part of that error. In our tests on five, that gap lay from 1.5 eV under the measured edge of absorption to 0.3 above it.", "The remaining notes are on the crystal's structure and ground state.", "The gap of a halide in r²SCAN+rVV10 is typically 25 to 35% too narrow, by our tests."], "values": {"refractive_index_at_long_wavelengths": 1.44, "electronic_permittivity": 2.06, "refractive_index_at_589_nm": 1.44, "refractive_index_at_589_nm_by_polarisation": {"at 28° from b": 1.43, "at 24° from a": 1.44, "at 15° from c": 1.46}, "birefringence_at_long_wavelengths": 0.033, "birefringence_at_589_nm": 0.034, "abbe_number": 86, "onset_of_direct_absorption_at_1_per_μm_eV": 7.38, "onset_above_band_gap_eV": 0.39, "onset_of_direct_absorption_at_10_per_μm_eV": 7.87, "direct_absorption_at_589_nm_per_μm": 0, "efficiency_of_an_ideal_solar_cell_0.5_μm_thick_by_direct_absorption_percent": 0.0}, "structure": {"cell": {"a": 5.136, "b": 5.839, "c": 9.283, "alpha": 96.21, "beta": 93.19, "gamma": 91.55}, "sites": [["Cd", "1a", 0, 0, 0], ["Sb", "2i", 0.4499, 0.6887, 0.7345], ["H", "2i", 0.0359, 0.7656, 0.4676], ["H", "2i", 0.0974, 0.7827, 0.2501], ["F", "2i", 0.0481, 0.1894, 0.6189], ["F", "2i", 0.1701, 0.7767, 0.1546], ["F", "2i", 0.1317, 0.6798, 0.617], ["F", "2i", 0.2413, 0.2785, 0.1351], ["F", "2i", 0.2874, 0.5146, 0.8639], ["F", "2i", 0.3254, 0.957, 0.8502], ["F", "2i", 0.3934, 0.1105, 0.3801], ["F", "2i", 0.4187, 0.5717, 0.3681]], "relaxed_in": "r²SCAN+rVV10", "starting_structure": "a guess, made by putting other elements into another crystal's structure, and relaxing or resizing it with learned potentials"}, "ground_state": {"method": "r²SCAN+rVV10", "program": "dft", "energy_above_hull_meV_per_atom": 0, "magnetic_order": "none"}, "notes_on_the_results": {"notes": ["Every transition is moved up by 1.53 eV, which makes the least direct gap 7.03 eV, as in HSE06. The band gap in HSE06 is 6.98 eV, and without phonons nothing is absorbed between the two.", "The transition across r²SCAN+rVV10's least direct gap, at Γ, is forbidden or nearly so: its Kane energy 2|p|²/m is under 0.01 eV. The first transition at that point whose mean Kane energy is 1 eV or more lies 0.36 eV higher.", "Direct absorption that is under 1 per μm, but can still matter in a thick piece, begins at the least direct gap of 7.03 eV.", "Some polarisation reaches 1 per μm at 7.25 eV, and at 7.50 eV all of them do, a spread of 0.25 eV. The first polarisation lies at 42° from c and the last at 36° from a, 89° apart.", "Up to 14 eV, the mean ε₂, smoothed by 0.1 eV, has peaks of 1.1 at 8.8 eV and 1.4 at 11.5 eV."]}, "run_times": {"this_property": ["HSE06 single point with band energies (23 atoms, 24 k-points, bands at 4 k-points): 33 s on 16 vCPUs (Intel Xeon).", "r²SCAN+rVV10 single point with independent-particle optics (23 atoms, 60 k-points, 30-point k-mesh for the optics, 146 bands, k·p interpolation between the k-points): 38 s on 16 vCPUs (Intel Xeon).", "r²SCAN+rVV10 single point with independent-particle optics (23 atoms, 60 k-points, 1 k-point for the optics, 41 empty bands): 12 s on 16 vCPUs (AMD EPYC).", "Together these used 22 vCPU-minutes."]}}